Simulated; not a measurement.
{"formula": "Sc2AgSn", "space_group": "P4/mmm", "property": "optical response and colour of a metal", "method": {"name": "r²SCAN", "program": "dft", "known_error": "In our tests on 21 metals, its reflectance near 633 nm missed the measured one by 4 percentage points in the median, but by 19 to 28 in copper, TiN and AuAl₂, and in an earlier test by 38 in VN."}, "notes": ["The spectrum is that of independent particles, without local fields or spin–orbit coupling. The free electrons' damping isn't calculated, but taken as 0.1 eV. The transitions between bands are smeared by 0.1 eV, and their lifetimes, which would smooth peaks and dips, are left out.", "A reflectance is a flat surface's at normal incidence, and the colour is that of its mirror reflection in daylight. They and ε are means over polarisations. The film is free-standing and has that mean ε, and the sunlight is AM1.5G. The sphere is far smaller than the wavelength, and a value for a range is a mean over photon energy.", "r²SCAN puts the filled d bands of Ag too high, so any transitions from them begin too low, in a true metal by some tenths of an eV. These are the figures of the magnetic order that is given, and can change much with that order. The plasma energy and colour can be far off if the moments are false.", "The lowest plasmon is taken as the first energy at which ε₁ rises through zero with an ε₂ under 2, or under 5 if that zero is sharp. The strongest peak of energy loss can lie far higher. Over 8 eV ε₁ often grazes zero, so the plasmon can be many eV wide, and another zero could have counted. Its energy hasn't been tested against measurement.", "The remaining notes are on the crystal's structure and ground state.", "r²SCAN can give a metal moments that are too large, or that the real one lacks, and can choose the wrong order."], "caution": "The crystal's structure or ground state is in some doubt; see the notes after the results.", "values": {"unscreened_plasma_energy_of_free_electrons_eV": 3.48, "least_unscreened_plasma_energy_over_polarisations_eV": 3.29, "polarisation_of_plasmon_and_onset": "none, as they are those of the mean ε", "lowest_plasmon_eV": 13.13, "interband_onset_eV": null, "reflectance_percent": {"450 nm": 41, "550 nm": 41, "633 nm": 41, "650 nm": 42}, "permittivity_at_633_nm": {"ε1": 2.1, "ε2": 11}, "interband_ε2": {"0.5 eV": 39, "0.75 eV": 23, "1 eV": 25, "1.25 eV": 19, "1.5 eV": 15, "2 eV": 11, "3 eV": 12, "5 eV": 9.3}, "colour_CIELAB": {"L*": 70, "a*": 0, "b*": 0, "C*": 0}, "sunlight_absorbed_by_an_opaque_piece_percent": 50, "daylight_through_a_10_nm_film_percent": 36, "width_of_hyperbolic_range_eV": 0.0, "absorption_of_a_small_sphere_in_water_um2_per_um3": {"400 to 700 nm": 17, "700 to 1350 nm": 8.2}, "mean_interband_ε2_from_800_to_2500_nm": 23}, "structure": {"cell": {"a": 4.609, "c": 4.001}, "sites": [["Sc", "2e", 0, 0.5, 0.5], ["Ag", "1a", 0, 0, 0], ["Sn", "1c", 0.5, 0.5, 0]], "relaxed_in": "r²SCAN", "starting_structure": "a calculated one from the Alexandria database"}, "ground_state": {"method": "r²SCAN", "program": "dft", "energy_above_hull_meV_per_atom": 86, "magnetic_order": "antiferromagnetic", "kind_of_order_is_decided_in_this_method": false}, "notes_on_the_results": {"notes": ["The free electrons' plasma energy is 3.48 eV (3.6 across c and 3.3 along c). The mean ε₁ first rises through zero at 1.69 eV, but with an ε₂ of 14 that is too damped to count as a plasmon. The lowest zero that is sharp, or has little loss, is the plasmon at 13.13 eV.", "The mean ε₂ of the transitions between bands is already over 1 at 0.3 eV, the lowest energy that is looked at, so no onset is given. A clear window, in which it stays under 1 just above the plasmon, is looked for only where the plasmon lies under 5 eV.", "At 633 nm, depending on the polarisation, it reflects 40% across c and 43% along c, a contrast of 3 points.", "The absorption of a small sphere of it in water has no strong, clear peak between 0.5 and 5 eV, but rises to 57 μm² per μm³ by 5 eV. The sphere's plasmon needs ε₁ near −3.5 and a small ε₂.", "From 5.20 eV to 5.73 eV, ε₁ is negative for one polarisation and positive for another, and that is the widest of several such stretches. But to count as hyperbolic it has to be larger in size than ε₂ in both, and no such range is 0.05 eV wide. Within that stretch it comes nearest at 5.48 eV, where ε is −2.4 + 8.8i across c and 1.2 + 8.4i along c.", "The remaining notes are on the crystal's structure and ground state.", "The magnetic order is undecided, since the lowest states are too close to rank with confidence."]}, "run_times": {"this_property": ["r²SCAN single point with independent-particle optics (8 atoms, 1,200 k-points, 600-point k-mesh for the optics, 126 bands, k·p interpolation between the k-points, spin-polarised): 46 s on 16 vCPUs (Intel Xeon)."]}}